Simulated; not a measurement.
{"formula": "Y2Ti2Co15", "space_group": "R-3m", "property": "relaxed structure and formation energy", "method": {"name": "r²SCAN", "program": "dft", "known_error": "On magnetic metals in our tests, it missed measured formation enthalpies by 0.08 eV per atom and volumes by 2% on average. Its competing phases and elements may have used any of our builds. Put on one zero, their energies agreed within 0.13 meV per atom in nine of ten, but about one magnetic run in fifty ended in another state."}, "notes": ["A learned potential took the relaxation's first steps, and DFT finished it. No distortion of lower symmetry was looked for, except any that an order of spins or orbitals brings, so the crystal may be unstable against one.", "The hull is built from a list of measured and predicted phases of these elements, in the same method. Most of those were relaxed by a learned potential and then loosely by DFT, which in a few left the potential's cell as it was.", "In our tests the cohesive energies of 22 transition metals missed by 0.4 eV per atom on average, and a compound carries its elements' errors in proportion.", "The states at the Fermi level are averaged over about 0.1 eV.", "A label such as Co1 counts that element's sites, in the structure's order.", "The formation energy is relative to hcp Y (ferromagnetic in r²SCAN, unlike the real metal; the moments lower that metal by about 40 meV per Y atom), ω-Ti (lower in r²SCAN than its usual form) and ferromagnetic fcc Co (lower in r²SCAN than its usual form).", "Our list of phases has no other structure of this formula, so none was compared.", "r²SCAN puts the magnetic metals Cr, Fe and Co too low in energy beside many of their compounds, so one that has been made can seem unstable, most of all where that element is among its competing phases. In our tests, the formation energies of CoSb, Co₂P, Zr₂Co, HfCo₂, FeGe, FeSi and Cr₃Si lay about 0.1 to 0.2 eV per atom above measured ones, but those of Pt's alloys with Cr or Fe (CrPt₃, FePt, FePt₃ and Fe₃Pt) lay about as far below.", "r²SCAN can give a metal moments that are too large, or that the real one lacks, and can choose the wrong order."], "values": {"formation_energy_eV_per_atom": -0.124, "energy_above_hull_meV_per_atom": 27, "cohesive_energy_eV_per_atom": 4.78, "band_gap_eV": 0.0, "states_at_fermi_level_per_eV_per_atom": 0.62, "unenhanced_sommerfeld_coefficient_mJ_per_K2_per_mol_of_atoms": 1.46, "density_g_per_cm3": 7.77, "volume_Å3_per_atom": 13.03, "magnetic_order": "ferrimagnetic", "kind_of_order_is_decided_in_this_method": true, "net_moment_μB_per_formula_unit": 21.24, "dimensions_of_bonding": 3, "is_polar": false, "nearest_neighbours_Å": {"Co–Co": 2.4, "Ti–Co": 2.53, "Y–Co": 2.88}, "neighbours": {"Y": "18 Co at 2.88 to 3.33 Å, 1 Ti at 3.05 Å and 1 Y at 3.61 Å", "Ti": "12 Co (3 at 2.53, 3 at 2.62 and 6 at 2.74 Å), 1 Ti at 2.57 Å and 1 Y at 3.05 Å", "Co1": "8 Co (4 at 2.40 and 4 at 2.43 Å), 2 Ti at 2.53 Å and 2 Y at 3.33 Å [icosahedron]", "Co2": "8 Co at 2.40 to 2.57 Å, 2 Ti at 2.74 Å and 2 Y at 2.99 Å [distorted icosahedron]", "Co3": "8 Co at 2.41 to 2.57 Å, 1 Ti at 2.62 Å and 3 Y (1 at 2.88, 1 at 3.11 and 1 at 3.22 Å) [distorted icosahedron]"}, "lowest_mixture_of_other_formulas": [{"formula": "Y2TiCo16", "space_group": "R3m", "share_of_atoms": 0.793, "formation_energy_eV_per_atom": -0.11, "structure_is_by_analogy": true}, {"formula": "TiCo", "space_group": "Pm-3m", "share_of_atoms": 0.127, "formation_energy_eV_per_atom": -0.408, "structure_is_from": "the Materials Project"}, {"formula": "Y3Co8", "space_group": "Im-3m", "share_of_atoms": 0.08, "formation_energy_eV_per_atom": -0.14, "structure_is_by_analogy": true}], "energy_above_that_mixture_meV_per_atom": 27}, "structure": {"cell": {"a": 8.354, "c": 12.286}, "sites": [["Y", "6c", 0, 0, 0.3533], ["Ti", "6c", 0, 0, 0.1047], ["Co", "9d", 0.5, 0, 0.5], ["Co", "18f", 0.2899, 0, 0], ["Co", "18h", 0.1686, 0.8314, 0.1822]], "relaxed_in": "r²SCAN", "before_relaxation": {"source": "a calculated one from the Alexandria database", "space_group": "R-3m", "cell": {"a": 8.36, "c": 12.305}, "sites": [["Y", "6c", 0, 0, 0.3537], ["Ti", "6c", 0, 0, 0.1061], ["Co", "9d", 0.5, 0, 0.5], ["Co", "18f", 0.2917, 0, 0], ["Co", "18h", 0.1663, 0.8337, 0.1811]]}}, "notes_on_the_results": {"notes": ["The relaxed crystal is itself among the listed phases, one from Alexandria."]}, "run_times": {"relaxation_and_ground_state": ["The learned potential PET-OMat, first guess at the structure, which DFT may not use (19 atoms): 7 s on 4 vCPUs (AMD EPYC).", "r²SCAN single point, 6 runs (19 atoms, spin-polarised): from 3.0 min (50 k-points) to 11 min (200 k-points, light settings) on 4 vCPUs, summing to 47 min.", "r²SCAN single point, 8 runs (19 atoms, 200 k-points, spin-polarised, light settings): 32 s to 6.9 min each on 16 vCPUs, summing to 32 min.", "r²SCAN single point, 15 runs (19 atoms, 200 k-points, spin-polarised, light settings): 32 s to 6.3 min each on one H100 GPU, summing to 38 min.", "r²SCAN single point, 28 runs (spin-polarised, light settings): from 2.1 min (19 atoms, 200 k-points) to 27 min (38 atoms, 100 k-points) on 32 vCPUs, summing to 2.9 h.", "r²SCAN relaxation (19 atoms, 175 k-points, spin-polarised, 7 steps): 23 s on 16 vCPUs (AMD EPYC).", "r²SCAN relaxation (19 atoms, 175 k-points, spin-polarised, 7 steps): 5 s on one H100 GPU.", "r²SCAN single point, 7 runs (19 atoms, 200 k-points, light settings): from 21 s to 3.5 min (spin-polarised) on 4 vCPUs, summing to 11 min.", "r²SCAN single point, 12 runs (spin-polarised): from 9 s to 2.9 min (both of those: 19 atoms, 200 k-points, light settings) on 16 vCPUs, summing to 15 min.", "r²SCAN single point, 4 runs (19 atoms, 200 k-points, spin-polarised, light settings): 5 to 6 s each on one H100 GPU, summing to 22 s.", "r²SCAN single point, with its SCF unconverged, 20 runs (19 atoms, 200 k-points, spin-polarised, light settings): 6.0 to 56 min each on 4 vCPUs, summing to 6.5 h.", "r²SCAN single point, with its SCF unconverged, 19 runs (spin-polarised, light settings): from 2.8 min to 13 min (both of those: 19 atoms, 200 k-points) on 16 vCPUs, summing to 1.8 h.", "r²SCAN single point with band energies (19 atoms, 400 k-points, bands at 110 k-points, spin-polarised): 4 s on one H100 GPU.", "Together these used 163 vCPU-hours and 39 min of an H100."]}}